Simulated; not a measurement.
{"formula": "TaTe2Br6", "space_group": "P-1", "property": "effective masses", "method": {"name": "r²SCAN+rVV10 without spin–orbit coupling or phonons, as the bare bands' conductivity masses, averaged over each edge's carriers at 300 K", "program": "The DFT code and BoltzTraP2 26.3.1", "known_error": "We have no test on crystals of molecules or on bands as narrow as its electrons', whose masses depend strongly on the functional, and whose real carriers often hop as small polarons."}, "notes": ["A carrier's mass is the harmonic mean over directions.", "The distance to the next band is the least at one k-point, among the states within 0.1 eV of the edge.", "Spin–orbit coupling on its heavy atoms can change the masses markedly.", "Coordinates of k are in the reciprocal axes of the conventional cell."], "caution": "The crystal's structure or ground state is in some doubt; see the notes after the results.", "values": {"electron_mass_mₑ": 3.2, "electron_masses_by_direction_mₑ": {"at 2° from a": 1.2, "at 8° from the normal to the ab plane": 9.4, "at 9° from b": 38}, "electron_density_of_states_mass_mₑ": 3.4, "effective_density_of_conduction_states_at_300_K_per_cm3": 1.6e+20, "conduction_bottom_at": "zone-boundary point k = (0.5, 0, 0.5)", "distance_to_the_next_conduction_band_eV": 0.69, "hole_mass_mₑ": 2.4, "hole_masses_by_direction_mₑ": {"at 21° from [110]": 1.6, "at 14° from the normal to the ab plane": 2.3, "at 22° from [1−10]": 5.4}, "hole_density_of_states_mass_mₑ": 2.2, "effective_density_of_valence_states_at_300_K_per_cm3": 8.1e+19, "valence_top_at": "zone-boundary point k = (0.5, 0.5, 0.5)", "distance_to_the_next_valence_band_eV": 0.14}, "structure": {"cell": {"a": 6.737, "b": 7.038, "c": 12.539, "alpha": 85.46, "beta": 82.26, "gamma": 85.58}, "sites": [["Ta", "2i", 0.2065, 0.1753, 0.1816], ["Te", "2i", 0.2543, 0.6547, 0.53], ["Te", "2i", 0.4308, 0.3457, 0.6297], ["Br", "2i", 0.0369, 0.4925, 0.2558], ["Br", "2i", 0.0925, 0.2531, 0.0061], ["Br", "2i", 0.1155, 0.9776, 0.7466], ["Br", "2i", 0.3032, 0.0936, 0.3781], ["Br", "2i", 0.3789, 0.8698, 0.1302], ["Br", "2i", 0.4856, 0.6483, 0.8634]], "relaxed_in": "r²SCAN+rVV10", "starting_structure": "a measured one from the Crystallography Open Database"}, "ground_state": {"method": "r²SCAN+rVV10", "program": "dft", "energy_above_hull_meV_per_atom": 11, "magnetic_order": "none"}, "notes_on_the_results": {"notes": ["The remaining notes are on the crystal's structure and ground state.", "In our tests on crystals of molecules, so narrow a gap in r²SCAN+rVV10 was typically 25 to 40% narrower than HSE06's."]}, "run_times": {"this_property": ["r²SCAN+rVV10 single point with band energies, 5 runs (18 atoms, 40 k-points): from 22 s (bands at 50 k-points) to 81 s (bands at 281 k-points) on 16 vCPUs (Intel Xeon), summing to 4.1 min.", "BoltzTraP2, band interpolation and Boltzmann transport (18 atoms, 5 bands, 439 irreducible k-points): 6 s on 4 vCPUs (AMD EPYC).", "Together these used 66 vCPU-minutes."]}}